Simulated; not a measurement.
{"formula": "NbGa2", "space_group": "Pnma", "property": "optical response and colour of a metal", "method": {"name": "r²SCAN", "program": "dft", "known_error": "In our tests on 21 metals, its reflectance near 633 nm missed the measured one by 4 percentage points in the median, but by 19 to 28 in copper, TiN and AuAl₂, and in an earlier test by 38 in VN."}, "notes": ["The spectrum is that of independent particles, without local fields or spin–orbit coupling. The free electrons' damping isn't calculated, but taken as 0.1 eV. The transitions between bands are smeared by 0.1 eV, and their lifetimes, which would smooth peaks and dips, are left out.", "A reflectance is a flat surface's at normal incidence, and the colour is that of its mirror reflection in daylight. They and ε are means over polarisations. The film is free-standing and has that mean ε, and the sunlight is AM1.5G. The sphere is far smaller than the wavelength, and a value for a range is a mean over photon energy.", "The lowest plasmon is taken as the first energy at which ε₁ rises through zero with an ε₂ under 2, or under 5 if that zero is sharp. The strongest peak of energy loss can lie far higher. Over 8 eV ε₁ often grazes zero, so the plasmon can be many eV wide, and another zero could have counted. Its energy hasn't been tested against measurement."], "caution": "The crystal's structure or ground state is in some doubt; see the notes after the results.", "structure": {"cell": {"a": 5.531, "b": 3.846, "c": 9.059}, "sites": [["Nb", "4c", 0.1272, 0.25, 0.1179], ["Ga", "4c", 0.1278, 0.25, 0.4437], ["Ga", "4c", 0.1557, 0.25, 0.7798]], "relaxed_in": "r²SCAN", "starting_structure": "a guess, made by putting other elements into another crystal's structure, and relaxing or resizing it with learned potentials"}, "values": {"unscreened_plasma_energy_of_free_electrons_eV": 2.79, "least_unscreened_plasma_energy_over_polarisations_eV": 2.38, "polarisation_of_plasmon_and_onset": "along a", "lowest_plasmon_eV": 16.96, "interband_onset_eV": null, "reflectance_percent": {"450 nm": 49, "550 nm": 52, "633 nm": 50, "650 nm": 50}, "permittivity_at_633_nm": {"ε1": 12, "ε2": 22}, "interband_ε2": {"0.5 eV": 30, "0.75 eV": 35, "1 eV": 34, "1.25 eV": 26, "1.5 eV": 23, "2 eV": 22, "3 eV": 17, "5 eV": 15}, "colour_CIELAB": {"L*": 77, "a*": -1, "b*": 3, "C*": 3}, "sunlight_absorbed_by_an_opaque_piece_percent": 48, "daylight_through_a_10_nm_film_percent": 19, "width_of_hyperbolic_range_eV": 0.0, "absorption_of_a_small_sphere_in_water_um2_per_um3": {"400 to 700 nm": 11, "700 to 1350 nm": 4.3}, "mean_interband_ε2_from_800_to_2500_nm": 30}, "ground_state": {"method": "r²SCAN", "program": "dft", "energy_above_hull_meV_per_atom": 0, "magnetic_order": "none"}, "notes_on_the_results": {"notes": ["The free electrons' plasma energy is 2.79 eV (3.1 along a, 2.8 along b and 2.4 along c). The plasmon is given for light polarised along a, where the crystal conducts best. That polarisation's ε₁ first rises through zero at 0.50 eV, but with an ε₂ of 33 that is too damped to count as a plasmon. The lowest zero that is sharp, or has little loss, is the plasmon at 16.96 eV.", "For light polarised along a, the ε₂ of the transitions between bands is already over 1 at 0.3 eV, the lowest energy that is looked at, so no onset is given. A clear window, in which it stays under 1 just above the plasmon, is looked for only where the plasmon lies under 5 eV.", "At 633 nm, depending on the polarisation, it reflects 51% along a, 50% along b and 49% along c, a contrast of 2 points.", "The absorption of a small sphere of it in water has no strong, clear peak between 0.5 and 5 eV, but rises to 33 μm² per μm³ by 5 eV. The sphere's plasmon needs ε₁ near −3.5 and a small ε₂.", "From 4.53 eV to 5.67 eV, ε₁ is negative for one polarisation and positive for another, and that is the widest of several such stretches. But to count as hyperbolic it has to be larger in size than ε₂ in both, and no such range is 0.05 eV wide. Within that stretch it comes nearest at 5.40 eV, where ε is 0.22 + 18i along a, −1.6 + 17i along b and 1.4 + 15i along c.", "The remaining notes are on the crystal's structure and ground state.", "Learned potentials relaxed some other structures of this formula and put them higher, and DFT didn't calculate them, so one may still be lower."]}, "run_times": {"this_property": ["r²SCAN single point with independent-particle optics (12 atoms, 324 k-points, 162-point k-mesh for the optics, 158 bands, k·p interpolation between the k-points): 1.8 min on 4 vCPUs (AMD EPYC)."]}}